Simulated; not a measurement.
{"formula": "ZnFeO(AsO4)", "space_group": "P2_12_12_1", "property": "electric field gradients and quadrupole couplings", "method": {"name": "r²SCAN+U (U = 2.5 eV on Fe)", "program": "dft", "known_error": "In our tests on 74 crystals, none a known magnet or with a U, 83 quadrupole couplings lay typically 10% from the measured ones, but small ones can be far off, and in four salts with nearly degenerate d orbitals Fe's Mössbauer splittings were mostly 1.6 to 3 times too large."}, "notes": ["The gradients are for atoms at rest. Vzz is the tensor's principal value of largest size. A coupling is the size of eQVzz/h, for the isotope's tabulated quadrupole moment Q (Stone, IAEA, INDC(NDS)-0833, 2021). A site's number counts its element's sites in the structure's order.", "The gradients are those of the magnetic state, whose order, uneven filling of the orbitals or slight distortion can give a site a gradient or an asymmetry that the structure's symmetry forbids. Where it makes a site's atoms differ, the largest is given. An NQR line leaves out the hyperfine field of that order, which would split it.", "The remaining notes are on the crystal's structure and ground state.", "In our tests on oxides, the gap in r²SCAN with a U missed measured ones by 0.5 eV on average, and was about as often too wide as too narrow.", "r²SCAN+U can choose the wrong magnetic order, or give one to a crystal that really has none."], "caution": "Some of these results are doubtful; see the notes after them.", "values": {"sites": {"Zn": {"Vzz_1e21_V_per_m2": -12.3, "asymmetry": 0.47, "isotope": "67Zn", "quadrupole_coupling_size_MHz": 36.2, "highest_NQR_line_MHz": 10.5}, "Fe": {"Vzz_1e21_V_per_m2": -12.8, "asymmetry": 0.09}, "As": {"Vzz_1e21_V_per_m2": 4.96, "asymmetry": 0.93, "Vzz_axis": "at 74° to its shortest bond (to O)", "isotope": "75As", "quadrupole_coupling_size_MHz": 37.3, "highest_NQR_line_MHz": 21.1}, "O1": {"Vzz_1e21_V_per_m2": -5.04, "asymmetry": 0.51, "isotope": "17O", "quadrupole_coupling_size_MHz": 3.12, "highest_NQR_line_MHz": 0.895}, "O2": {"Vzz_1e21_V_per_m2": 11.9, "asymmetry": 0.49, "isotope": "17O", "quadrupole_coupling_size_MHz": 7.37, "highest_NQR_line_MHz": 2.12}, "O3": {"Vzz_1e21_V_per_m2": 13.1, "asymmetry": 0.52, "isotope": "17O", "quadrupole_coupling_size_MHz": 8.09, "highest_NQR_line_MHz": 2.32}, "O4": {"Vzz_1e21_V_per_m2": 12.6, "asymmetry": 0.22, "isotope": "17O", "quadrupole_coupling_size_MHz": 7.82, "highest_NQR_line_MHz": 2.32}, "O5": {"Vzz_1e21_V_per_m2": 12.5, "asymmetry": 0.77, "isotope": "17O", "quadrupole_coupling_size_MHz": 7.74, "highest_NQR_line_MHz": 2.13}}}, "structure": {"cell": {"a": 6.099, "b": 8.106, "c": 8.248}, "sites": [["Zn", "4a", 0.1005, 0.155, 0.182], ["Fe", "4a", 0.2396, 0.7512, 0.0074], ["As", "4a", 0.0116, 0.0845, 0.8176], ["O", "4a", 0.0055, 0.1481, 0.3992], ["O", "4a", 0.0151, 0.3942, 0.597], ["O", "4a", 0.0617, 0.2209, 0.9653], ["O", "4a", 0.222, 0.6367, 0.7793], ["O", "4a", 0.2265, 0.0694, 0.6863]], "relaxed_in": "r²SCAN+U (U = 2.5 eV on Fe)", "starting_structure": "a calculated one from the Materials Project"}, "ground_state": {"method": "r²SCAN+U", "program": "dft", "energy_above_hull_meV_per_atom": 55, "magnetic_order": "antiferromagnetic"}, "notes_on_the_results": {"notes": ["By Löwdin's projections, As's p orbital along the axis of Vzz holds 0.66 electrons, and the two across it 0.66 each on average. These counts move charge from anions to cations, so they compare only between sites with like neighbours, and to about 0.03 electron. In our tests an imbalance of under 0.2 electron followed the gradient poorly.", "Where the asymmetry is near 1, Vzz's sign and axis say little.", "The remaining notes are on the crystal's structure and ground state.", "The crystal's relaxation began in space group P2_1 with 32 atoms in the primitive cell, and ended within 0.03 Å of the higher symmetry of space group P2_12_12_1.", "Started from a learned potential's guess instead, DFT relaxes the crystal into another form, with space group Pmc2_1 and 12.88 Å³ per atom, which is 22 meV per atom lower, and which the energy above the hull doesn't count."]}, "run_times": {"this_property": ["r²SCAN+U single point with electric field gradients (32 atoms, 96 k-points, spin-polarised): 77 s on 16 vCPUs (AMD EPYC).", "r²SCAN+U single point (32 atoms, 96 k-points, spin-polarised): 1.7 min on 16 vCPUs (AMD EPYC).", "Together these used 47 vCPU-minutes."]}}